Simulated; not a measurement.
{"formula": "FeIr6Ga", "space_group": "P4/mmm", "property": "orbital make-up of the electronic states", "method": {"name": "r²SCAN, with Löwdin's projections of the states", "program": "our DFT code", "known_error": "In our tests on 61 crystals, our DFT code and VASP agreed within 0.05 eV on a centre and 1 point on a share nine times in ten, but another choice of orbitals often changes a share by 10 to 60% of itself, and typically moves a centre by 0.1 eV, or by 0.3 for an early metal's d and 0.7 for a metal's p."}, "notes": ["Our DFT code projects the states on free atoms' orbitals, made orthogonal by Löwdin's method, and our own script averages over energy, so counts and shares are approximate.", "A shell's centre is the mean energy of the middle 80% of its filled states, over all its element's atoms, and its marks are the means around their 10% and 90% points. Its count includes its share of the bonds, so a formally empty shell has one too.", "Energies are from the Fermi level, and states are counted down to −12 eV, or −17 for Ga 4s and Ga 4p. A shell may have gaps between its marks, so its centre is a mean and needn't be a level. Weight in a distant band can pull a mark far out, and the centre too.", "Densities of states are of both spins, and are converged to about 5%, except beside narrow peaks and in dips. Those at the Fermi level are averaged over about 0.1 eV, so beside a steep edge they take in its tail.", "The rest of the states lies in shells that aren't named, such as most elements' outer s, or in no orbital, as between the atoms. Most metals' empty p shells aren't projected on, so their neighbours' counts and shares take in part of that weight.", "These states are calculated without spin–orbit coupling, which would split Ir 5d.", "The remaining notes are on the crystal's structure and ground state.", "r²SCAN puts the magnetic metals Cr, Fe and Co too low in energy beside many of their compounds, so one that has been made can seem unstable, most of all where that element is among its competing phases.", "r²SCAN can give a metal moments that are too large, or that the real one lacks, and can choose the wrong order."], "caution": "The crystal's structure or ground state is in some doubt; see the notes after the results.", "values": {"filled_shells": {"Fe 3d": {"electrons_per_atom": 6.5, "centre_eV": -3.54, "lower_mark_eV": -5.8, "upper_mark_eV": -1.0}, "Ir 5d": {"electrons_per_atom": 7.9, "centre_eV": -3.31, "lower_mark_eV": -6.2, "upper_mark_eV": -0.6}, "Ga 4s": {"electrons_per_atom": 1.1, "centre_eV": -7.99, "lower_mark_eV": -10.2, "upper_mark_eV": -2.2}, "Ga 4p": {"electrons_per_atom": 2.3, "centre_eV": -4.89, "lower_mark_eV": -8.0, "upper_mark_eV": -1.7}}, "states_at_the_fermi_level_per_eV_per_atom": 0.9, "mean_states_per_eV_per_atom_in_ranges_from_the_fermi_level": {"−1.5 to 0 eV": 1.19, "−0.3 to 0 eV": 1.03, "0 to 0.3 eV": 0.71, "0 to 1.5 eV": 0.73}, "shares_at_the_fermi_level_percent": {"Ir 5d": 81, "Fe 3d": 6, "Ga 4p": 2, "Ga 4s": 1, "the rest": 9}, "states_at_the_fermi_level_per_eV_per_atom_of_its_element": {"Fe 3d": 0.46, "Ir 5d": 0.97, "Ga 4s": 0.098, "Ga 4p": 0.12}}, "structure": {"cell": {"a": 3.838, "c": 7.61}, "sites": [["Fe", "1a", 0, 0, 0], ["Ir", "1c", 0.5, 0.5, 0], ["Ir", "1d", 0.5, 0.5, 0.5], ["Ir", "4i", 0, 0.5, 0.2458], ["Ga", "1b", 0, 0, 0.5]], "relaxed_in": "r²SCAN", "starting_structure": "a calculated one from the Alexandria database"}, "ground_state": {"method": "r²SCAN", "program": "our DFT code", "energy_above_hull_meV_per_atom": 96, "magnetic_order": "ferromagnetic", "kind_of_order_is_decided_in_this_method": false}, "notes_on_the_results": {"notes": ["Within 1.5 eV of the Fermi level the density of states, per eV and atom and averaged over about 0.1 eV, is highest (1.41) at −0.60 eV. Within 1.5 eV of the Fermi level it is lowest (0.46) at +0.60 eV.", "The remaining notes are on the crystal's structure and ground state.", "The magnetic order is undecided, since the lowest states are too close to rank with confidence."]}, "run_times": {"this_property": ["Our DFT code, r²SCAN single point with density of states (8 atoms, 405 k-points, 2,601-point k-mesh for the density of states, spin-polarised): 32 s on 16 vCPUs (AMD EPYC)."]}}